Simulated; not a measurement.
{"series": "cyclo[CCCH2CHCHCHCH2CH]* + O* → cyclo[CCCH2CHCHCCH2CH]* + OH*, on the clean faces of conductors", "what_changes": "the face", "about": "These values are gathered from the members' own records, and the series may have further members that aren't given here. A pair of members is compared in the methods that have both. The methods disagree on it if two put it in opposite orders, each by more than any stated margin, and it's otherwise too close to tell if one is within that margin. Signs are counted likewise. A percentage is null where the mean size is within the margin. Agreement between methods doesn't show that they're right.", "quantities": [{"quantity": "the reaction's energy, in eV", "methods_and_checks": ["Plane-wave PAW DFT. rev-vdW-DF2 made the structures and vibrations, from starts that learned potentials proposed, and r²SCAN+rVV10, optB88-vdW and RPBE are single points on those structures. optB88-vdW is close kin to rev-vdW-DF2, so their agreement shows little, and RPBE has no dispersion, so it binds large fragments too weakly. A star marks what is adsorbed. Each fragment is alone in its cell on a clean face, where a film that grows is crowded and rough. Energies are electronic, with no zero-point energy unless they say so. Against 9 binding energies of H, O and small molecules on Ru, Rh and Ir, derived from measurements, the mean absolute error was 0.33 eV (29% of the mean size) in rev-vdW-DF2, 0.49 (43%) in r²SCAN+rVV10, 0.33 (29%) in optB88-vdW and 0.29 (25%) in RPBE. In rev-vdW-DF2, all of them were too strong. RPBE's error is mostly that of NH₃ and two alkanes, which it binds too weakly or not at all. In rev-vdW-DF2, 7 differences between them of over 0.2 eV (0.61 on average) were 25% off, and 100% had the right sign. So rev-vdW-DF2 missed our pass mark (0.2 eV and 25%, with differences under 50% off and 85% right in sign). Trends between faces are barely tested. No measured case had a halogen, a precursor or a large ligand, or was on Mo or a compound."], "members": [{"member": "Rh(111)", "rev-vdW-DF2": 0.21, "r²SCAN+rVV10": 0.18, "optB88-vdW": 0.33, "RPBE": 0.42}, {"member": "Rh(211)", "rev-vdW-DF2": 0.25, "r²SCAN+rVV10": 0.2, "optB88-vdW": 0.35, "RPBE": 0.63}], "agreement": {"margin": 0.05, "all methods but RPBE": {"on_each_member's_sign": {"agree": 2, "disagree": 0}, "on_each_pair's_order": {"agree": 0, "disagree": 0, "too_close_to_tell": 1}}, "all methods": {"on_each_member's_sign": {"agree": 2, "disagree": 0}, "on_each_pair's_order": {"agree": 0, "disagree": 0, "too_close_to_tell": 1}}, "r²SCAN+rVV10 against rev-vdW-DF2": {"on_each_member's_sign": {"agree": 2, "disagree": 0}, "on_each_pair's_order": {"agree": 0, "disagree": 0, "too_close_to_tell": 1}, "mean_difference": -0.04, "mean_absolute_difference_as_percent_of_the_mean_size": 17.4, "mean_absolute_difference_in_changes_between_members_as_percent_of_their_mean_size": null}, "optB88-vdW against rev-vdW-DF2": {"on_each_member's_sign": {"agree": 2, "disagree": 0}, "on_each_pair's_order": {"agree": 0, "disagree": 0, "too_close_to_tell": 1}, "mean_difference": 0.11, "mean_absolute_difference_as_percent_of_the_mean_size": 47.8, "mean_absolute_difference_in_changes_between_members_as_percent_of_their_mean_size": null}, "RPBE against rev-vdW-DF2": {"on_each_member's_sign": {"agree": 2, "disagree": 0}, "on_each_pair's_order": {"agree": 0, "disagree": 0, "too_close_to_tell": 1}, "mean_difference": 0.295, "mean_absolute_difference_as_percent_of_the_mean_size": 128.3, "mean_absolute_difference_in_changes_between_members_as_percent_of_their_mean_size": null}}}, {"quantity": "the barrier, as the rise from the reactants to the highest of them, the top and the products, in eV", "methods_and_checks": ["Plane-wave PAW DFT. rev-vdW-DF2 made the structures and vibrations, from starts that learned potentials proposed, and r²SCAN+rVV10, optB88-vdW and RPBE are single points on those structures. optB88-vdW is close kin to rev-vdW-DF2, so their agreement shows little, and RPBE has no dispersion, so it binds large fragments too weakly. A star marks what is adsorbed. Each fragment is alone in its cell on a clean face, where a film that grows is crowded and rough. Energies are electronic, with no zero-point energy unless they say so. Against 15 barriers of small molecules on Ru, Rh, Ir and NiAl, derived from measurements (three are those of functionals that match molecular beams, one of them RPBE), the mean absolute error was 0.41 eV (46% of the mean size) in rev-vdW-DF2, 0.50 (55%) in r²SCAN+rVV10, 0.35 (39%) in optB88-vdW and 0.16 (18%) in RPBE. On average rev-vdW-DF2 put the 7 from the gas 0.56 eV (77%) too low, the 5 splittings on the surface 0.29 eV (31%) too low and the 3 recombinations 0.28 eV (22%) too high. In rev-vdW-DF2, 29 differences between them of over 0.2 eV (0.87 on average) were 58% off, and 86% had the right sign. So rev-vdW-DF2 missed our pass mark (0.2 eV and 25%, with differences under 50% off and 85% right in sign). RPBE met it. Trends between faces are barely tested. No measured case had a halogen, a precursor or a large ligand, or was on Mo or a silicide."], "members": [{"member": "Rh(111)", "rev-vdW-DF2": 1.46, "r²SCAN+rVV10": 1.57, "optB88-vdW": 1.52, "RPBE": 1.54}, {"member": "Rh(211)", "rev-vdW-DF2": 2.01, "r²SCAN+rVV10": 2.07, "optB88-vdW": 2.07, "RPBE": 2.19}], "agreement": {"margin": 0.05, "all methods but RPBE": {"on_each_member's_sign": {"agree": 2, "disagree": 0}, "on_each_pair's_order": {"agree": 1, "disagree": 0}}, "all methods": {"on_each_member's_sign": {"agree": 2, "disagree": 0}, "on_each_pair's_order": {"agree": 1, "disagree": 0}}, "r²SCAN+rVV10 against rev-vdW-DF2": {"on_each_member's_sign": {"agree": 2, "disagree": 0}, "on_each_pair's_order": {"agree": 1, "disagree": 0}, "mean_difference": 0.085, "mean_absolute_difference_as_percent_of_the_mean_size": 4.9, "mean_absolute_difference_in_changes_between_members_as_percent_of_their_mean_size": 9.1}, "optB88-vdW against rev-vdW-DF2": {"on_each_member's_sign": {"agree": 2, "disagree": 0}, "on_each_pair's_order": {"agree": 1, "disagree": 0}, "mean_difference": 0.06, "mean_absolute_difference_as_percent_of_the_mean_size": 3.5, "mean_absolute_difference_in_changes_between_members_as_percent_of_their_mean_size": 0.0}, "RPBE against rev-vdW-DF2": {"on_each_member's_sign": {"agree": 2, "disagree": 0}, "on_each_pair's_order": {"agree": 1, "disagree": 0}, "mean_difference": 0.13, "mean_absolute_difference_as_percent_of_the_mean_size": 7.5, "mean_absolute_difference_in_changes_between_members_as_percent_of_their_mean_size": 18.2}}}]}